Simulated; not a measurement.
{"formula": "LaRhCuGaSn", "space_group": "P4/nmm", "property": "optical response and colour of a metal", "method": {"name": "r²SCAN", "program": "dft", "known_error": "In our tests on 21 metals, its reflectance near 633 nm missed the measured one by 4 percentage points in the median, but by 19 to 28 in copper, TiN and AuAl₂, and in an earlier test by 38 in VN."}, "notes": ["The spectrum is that of independent particles, without local fields or spin–orbit coupling. The free electrons' damping isn't calculated, but taken as 0.1 eV. The transitions between bands are smeared by 0.1 eV, and their lifetimes, which would smooth peaks and dips, are left out.", "A reflectance is a flat surface's at normal incidence, and the colour is that of its mirror reflection in daylight. They and ε are means over polarisations. The film is free-standing and has that mean ε, and the sunlight is AM1.5G. The sphere is far smaller than the wavelength, and a value for a range is a mean over photon energy.", "r²SCAN puts the filled d bands of Cu too high, so any transitions from them begin too low, in a true metal by some tenths of an eV. r²SCAN misplaces the f levels of La, so the transitions from or to them are unreliable.", "The lowest plasmon is taken as the first energy at which ε₁ rises through zero with an ε₂ under 2, or under 5 if that zero is sharp. The strongest peak of energy loss can lie far higher. Over 8 eV ε₁ often grazes zero, so the plasmon can be many eV wide, and another zero could have counted. Its energy hasn't been tested against measurement."], "values": {"unscreened_plasma_energy_of_free_electrons_eV": 4.37, "least_unscreened_plasma_energy_over_polarisations_eV": 2.78, "polarisation_of_plasmon_and_onset": "across c", "lowest_plasmon_eV": 12.84, "interband_onset_eV": null, "reflectance_percent": {"450 nm": 46, "550 nm": 47, "633 nm": 59, "650 nm": 59}, "permittivity_at_633_nm": {"ε1": -6.2, "ε2": 14}, "interband_ε2": {"0.5 eV": 52, "0.75 eV": 49, "1 eV": 40, "1.25 eV": 31, "1.5 eV": 24, "2 eV": 13, "3 eV": 8.2, "5 eV": 7.3}, "plasmonic_quality_−ε1/ε2_at_633_nm": 0.46, "colour_CIELAB": {"L*": 76, "a*": 6, "b*": 6, "C*": 8}, "sunlight_absorbed_by_an_opaque_piece_percent": 39, "daylight_through_a_10_nm_film_percent": 37, "width_of_hyperbolic_range_eV": 0.0, "absorption_of_a_small_sphere_in_water_um2_per_um3": {"400 to 700 nm": 24, "700 to 1350 nm": 5.3}, "mean_interband_ε2_from_800_to_2500_nm": 39}, "structure": {"origin_choice": 2, "cell": {"a": 4.496, "c": 9.981}, "sites": [["La", "2c", 0.25, 0.25, 0.2356], ["Rh", "2c", 0.25, 0.25, 0.6447], ["Cu", "2a", 0.75, 0.25, 0], ["Ga", "2c", 0.25, 0.25, 0.8888], ["Sn", "2b", 0.75, 0.25, 0.5]], "relaxed_in": "r²SCAN", "starting_structure": "a calculated one from the Open Quantum Materials Database"}, "ground_state": {"method": "r²SCAN", "program": "dft", "energy_above_hull_meV_per_atom": 68, "magnetic_order": "none"}, "notes_on_the_results": {"notes": ["The free electrons' plasma energy is 4.37 eV (5.0 across c and 2.8 along c). The plasmon is given for light polarised across c, where the crystal conducts best. That polarisation's ε₁ first rises through zero at 3.02 eV, but with an ε₂ of 8.1 that is too damped to count as a plasmon. The lowest zero that is sharp, or has little loss, is the plasmon at 12.84 eV.", "Up to 8 eV, the mean ε₂ of the transitions between bands has a local peak of 11 at 4.2 eV. For light polarised across c, the ε₂ of the transitions between bands is already over 1 at 0.3 eV, the lowest energy that is looked at, so no onset is given. A clear window, in which it stays under 1 just above the plasmon, is looked for only where the plasmon lies under 5 eV.", "At 633 nm, depending on the polarisation, it reflects 57% across c and 62% along c, a contrast of 6 points by the unrounded values.", "The absorption of a small sphere of it in water has no strong, clear peak between 0.5 and 5 eV, but rises to 67 μm² per μm³ by 5 eV. The sphere's plasmon needs ε₁ near −3.5 and a small ε₂.", "From 0.36 eV to 1.01 eV, ε₁ is negative for one polarisation and positive for another, and that is the widest of several such stretches. But to count as hyperbolic it has to be larger in size than ε₂ in both, and no such range is 0.05 eV wide. Within that stretch it comes nearest at 0.52 eV, where ε is −66 + 64i across c and 38 + 70i along c."]}, "run_times": {"this_property": ["r²SCAN single point with independent-particle optics (10 atoms, 294 k-points, 147-point k-mesh for the optics, 171 bands, k·p interpolation between the k-points): 3.0 min on 4 vCPUs (Intel Xeon)."]}}